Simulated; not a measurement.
{"formula": "BaZnP2O7", "space_group": "P-1", "property": "spin–orbit splittings at the band edges", "method": {"name": "r²SCAN with spin–orbit coupling", "program": "dft", "known_error": "In our tests on 11 semiconductors with no atom heavier than tellurium, r²SCAN's split-off energies were typically 5% under the measured ones (in Carrier and Wei, arXiv:cond-mat/0403409), while its gaps are usually too narrow, and its spin splittings have had only one test against measurement (Sakano et al., arXiv:1205.3005)."}, "notes": ["The bands, and so the gap, were made self-consistent with spin–orbit coupling, with no atom moved.", "The crystal has an inversion, which with time reversal keeps every level twofold, so no band's spins are split.", "The remaining notes are on the crystal's structure and ground state.", "The gap in r²SCAN is typically 20 to 30% too narrow, by our tests."], "values": {"r²SCAN_gap_without_the_coupling_eV": 5.26, "r²SCAN_gap_with_the_coupling_eV": 5.26, "valence_top_at": "Γ", "conduction_bottom_at": "Γ", "valence_spin_splitting_meV": 0, "valence_spin_splitting_coefficient_α_eV_Å": 0, "conduction_spin_splitting_meV": 0, "conduction_spin_splitting_coefficient_α_eV_Å": 0}, "structure": {"cell": {"a": 5.311, "b": 7.36, "c": 7.595, "alpha": 102.57, "beta": 92.53, "gamma": 94.12}, "sites": [["Ba", "2i", 0.2015, 0.2766, 0.4318], ["Zn", "2i", 0.2006, 0.1119, 0.8947], ["P", "2i", 0.2974, 0.7689, 0.2854], ["P", "2i", 0.2947, 0.6888, 0.8997], ["O", "2i", 0.0678, 0.8856, 0.2974], ["O", "2i", 0.1112, 0.8449, 0.9061], ["O", "2i", 0.2146, 0.522, 0.7532], ["O", "2i", 0.2702, 0.6275, 0.0899], ["O", "2i", 0.2954, 0.6519, 0.4257], ["O", "2i", 0.4315, 0.2313, 0.1034], ["O", "2i", 0.4557, 0.1088, 0.7034]], "relaxed_in": "r²SCAN", "starting_structure": "a measured one from the Crystallography Open Database"}, "ground_state": {"method": "r²SCAN", "program": "dft", "energy_above_hull_meV_per_atom": 0, "magnetic_order": "none"}, "notes_on_the_results": {"notes": ["Without the coupling, neither edge is a threefold level that lies clear of the other bands, so no split-off energy is given."]}, "run_times": {"this_property": ["r²SCAN+SOC single point with band energies (22 atoms, 36 k-points, with a search for the band edges): 4.8 min on 16 vCPUs (AMD EPYC)."]}}